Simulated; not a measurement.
{"formula": "C30H28N4", "space_group": "P-1", "property": "band gap", "method": {"name": "HSE06, without phonons or spin–orbit coupling, but for the values that name the coupling", "program": "dft", "known_error": ""}, "notes": ["Coordinates of k are in the reciprocal axes of the conventional cell."], "structure": {"cell": {"a": 5.525, "b": 7.031, "c": 15.85, "alpha": 93.71, "beta": 98.22, "gamma": 111.69}, "sites": [["C", "2i", 0.0194, 0.0205, 0.1369], ["C", "2i", 0.0308, 0.545, 0.2293], ["C", "2i", 0.0517, 0.1587, 0.8151], ["C", "2i", 0.0832, 0.7084, 0.181], ["C", "2i", 0.1454, 0.3457, 0.0433], ["C", "2i", 0.1564, 0.4893, 0.7169], ["C", "2i", 0.1699, 0.9339, 0.9172], ["C", "2i", 0.2001, 0.6608, 0.6657], ["C", "2i", 0.2447, 0.1968, 0.7628], ["C", "2i", 0.2845, 0.1491, 0.1419], ["C", "2i", 0.2952, 0.3586, 0.7139], ["C", "2i", 0.2799, 0.7976, 0.4741], ["C", "2i", 0.3164, 0.9743, 0.42], ["C", "2i", 0.3491, 0.3141, 0.0947], ["C", "2i", 0.3935, 0.8799, 0.569], ["H", "2i", 0.0699, 0.7464, 0.6711], ["H", "2i", 0.0697, 0.6994, 0.4671], ["H", "2i", 0.1358, 0.4422, 0.2254], ["H", "2i", 0.1885, 0.4754, 0.0062], ["H", "2i", 0.226, 0.7322, 0.1384], ["H", "2i", 0.2036, 0.0648, 0.4387], ["H", "2i", 0.2397, 0.914, 0.3521], ["H", "2i", 0.279, 0.9667, 0.5916], ["H", "2i", 0.3495, 0.0939, 0.7585], ["H", "2i", 0.3786, 0.0337, 0.9257], ["H", "2i", 0.3795, 0.6988, 0.4528], ["H", "2i", 0.4374, 0.1212, 0.1839], ["H", "2i", 0.4396, 0.385, 0.6718], ["H", "2i", 0.4466, 0.5833, 0.9019], ["N", "2i", 0.1101, 0.7758, 0.9631], ["N", "2i", 0.3737, 0.709, 0.6176]], "relaxed_in": "r²SCAN+rVV10", "starting_structure": "a measured one from the Crystallography Open Database"}, "values": {"band_gap_eV": 3.95, "gap_type": "indirect", "valence_top_at": "zone-boundary point k = (0, 0, 0.5)", "conduction_bottom_at": "zone-boundary point k = (0.5, 0, −0.5)", "least_direct_gap_eV": 4.05, "least_direct_gap_at": "zone-boundary point k = (0.5, 0, −0.5)", "band_gap_with_spin_orbit_eV": 3.95}, "ground_state": {"method": "r²SCAN+rVV10", "program": "dft", "energy_above_hull_meV_per_atom": 174, "band_gap_eV": 3.19, "magnetic_order": "none"}, "notes_on_the_results": {"notes": ["Spin–orbit coupling doesn't change the gap in r²SCAN on this structure, and so is taken not to change HSE06's."]}, "run_times": {"this_property": ["HSE06 single point with band energies (62 atoms, 12 k-points, bands at 8 k-points): 25 s on 16 vCPUs (AMD EPYC).", "r²SCAN single point, 2 runs (62 atoms): 11 s (24 k-points) and 15 s (84 k-points) on 16 vCPUs.", "r²SCAN single point with band energies, 3 runs (62 atoms, 24 k-points): from 17 s (bands at 15 k-points) to 35 s (bands at 79 k-points) on 16 vCPUs (Intel Xeon), summing to 73 s.", "r²SCAN+SOC single point with band energies (62 atoms, 24 k-points, with a search for the band edges over many further k-points): 36 s on 16 vCPUs (Intel Xeon).", "Together these used 43 vCPU-minutes.", "Of these, the runs added for a study of the band edges with spin–orbit coupling (methods run: r²SCAN, r²SCAN+SOC) used 36 vCPU-minutes.", "A calculation may also rest on runs that weren't added for it."]}}